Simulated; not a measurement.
{"title": "A matched pair for the selective deposition of HfO₂: HfCpCl₃, with aniline as the inhibitor, on Ru(0001) and on HfO₂", "precursor": "HfCpCl₃ [trichloro(cyclopentadienyl)hafnium]", "inhibitor": "aniline", "co-reactant": "H₂O [water]", "series": ["Selective deposition: each precursor, after aniline, on two surfaces. The first is bare Ru(0001), and the second is amorphous HfO₂ with 6.7 OH per nm²", "Selective deposition: HfCpCl₃ [trichloro(cyclopentadienyl)hafnium], after each inhibitor, on two surfaces. The first is bare Ru(0001), and the second is amorphous HfO₂ with 6.7 OH per nm²"], "method": "Plane-wave PAW DFT, on periodic slabs. Learned potentials quenched any glass and proposed the poses and paths, and r²SCAN+rVV10 refined the lowest, so it gives the structures, bond lengths and charges. The other functionals' energies are single points on those structures, with hybrids only where the slab has a gap. A lower pose or path may exist, and only a few sorts of first reaction were searched. On a layer those were up to three sorts at what is left of the surface, and one attack on the inhibitor.", "known_errors": "Such calculations failed our test of whether they predict a measured selectivity. A kinetic rule, which we fixed beforehand, turned their energies into a call of growth on one surface, on the other, or with no selectivity. It was right for 22 of 50 published cases (44%), where always saying “no selectivity” is right for 25. Of the 25 selective cases it got 6 and had 3 backwards, and it called 9 of the other 25 selective. Where all the functionals agreed it was right for 19 of 38. On 24 further cases it got 11, as does that same guess. This tests the slabs, the energies and that rule together, and says nothing of any one energy's accuracy. The simpler comparisons of rates that are given here weren't tested themselves, and neither they nor the methods' agreement should be read as a forecast of whether or where a film grows. Each surface is one small, ideal patch, which is taken to stay as it is. A rate is that of the most reactive site that was found, however scarce, so a face with few such sites can seem as reactive as one with many. Steps, grain boundaries, dirt, later reactions, the precursor's decomposition in the gas and the growth of nuclei are left out, so a ratio of first steps' rates isn't a film's selectivity. This method's transition states missed our check against measurements: r²SCAN+rVV10 put 18 of 19, mostly of small molecules on silicon and metals, lower against the gas than experiments do, and was off by 0.38 eV on average (76% of their mean size, or 3.7 decades in a rate at 250 °C), and rev-vdW-DF2 by 0.30 eV (59%). A second check judged r²SCAN+rVV10's mean errors by pass marks that we fixed beforehand. Its measurements are mostly of small molecules, and its desorptions mostly of weakly bound ones, near 200 K. The 55 free-energy barriers to desorption from metals were 22% off, mostly too high, which passes, but is no better than guessing one value for all (rev-vdW-DF2 was 30% off, mostly too low, and misses). Without Au and Ag r²SCAN+rVV10's error is 32%, which would miss. The 31 on bare oxides and graphite were 18% off, which passes (rev-vdW-DF2 was 29% off, and misses). The 20 prefactors of desorption were 1.5 decades off, mostly too high, which only just passes, but is no better than guessing one value for all. The 16 free-energy barriers to a first reaction on metals were 26% off, mostly too low, which misses (rev-vdW-DF2 was 26% off, mostly too low, and misses). The 14 free-energy barriers to a layer's decomposition on metals were 51% off, mostly too high, which misses, and is no better than guessing one value for all (rev-vdW-DF2 was 50% off, and misses). The worst was four times too high, in a perfect layer that left its fragments no free site, and 3 more layers gave no value. The 10 chances that a precursor reacts at a collision were 4.2 decades off, too high in 8, which misses, and is no better than guessing one value for all (rev-vdW-DF2 was 4.0 decades off, too high in 8, and misses). About half of those references are our estimates from the dose that saturates a face, whereas the calculation is for its best site. The 12 chances that H₂ or CH₄ reacts at a collision with a metal were 1.6 decades off, too high in 12, which passes (rev-vdW-DF2 was 1.0 decades off, too high in 10, and passes). The 43 full layers' densities were 27% off, which misses. On metals the outcome was right for 42 of 43 molecules that react on heating, and 18 of 27 that leave whole, which misses. Another 5 of its slowest cases hadn't ended. No rate was checked for a precursor of Mo, Ru or Hf, on a native oxide, or for any precursor on a layer.", "definitions": "Energies are electronic ones, in eV, with no zero-point term. A binding energy, a top and a reaction energy count from the surface and the molecule apart, and are negative where they lie lower. A reaction's top is its highest saddle, or what stands in for one, and its products may lie higher still. Its barrier is that top above the whole molecule's bound state, as it's given. No barrier was searched between that state and the gas or a path's start, so the desorption barrier is taken as the binding's size. A reaction's values are those of the site where its path was followed, and its product may lie lower at another. A table of the fastest reaction's rates takes each method's own fastest at each temperature. But on a layer each reaction's way in from the gas was followed too, and gives the top where it's the harder step. A layer's loss counts from the intact layer, with any co-reactant apart. It's that of one of the better-held molecules, so a weaker one may go sooner, and the last ones later. A method that has no value for it is given r²SCAN+rVV10's in the fates. Those and the uptakes are a freshly dosed layer's, before any co-reactant. A star marks what is bound to the surface, and ·H a molecule or ligand that has taken up a hydrogen.", "rates": {"about": "Rates are by transition-state theory, from each named method's energies on r²SCAN+rVV10's structures, with a value for each temperature. The spread is the range of the methods' logarithms. rev-vdW-DF2 and optB88-vdW are close kin, so their agreement shows little. Gases are ideal, with their translation, rigid rotation, symmetry number and spin. Calculated vibrations are r²SCAN+rVV10's harmonic ones, of the whole molecule and of the surface's light atoms that it engages. A small imaginary one counts as real, and any under 50 cm⁻¹ is raised to that. Estimated vibrations come from a rule of ours, which turns a gas's rigid motions into soft vibrations and is fitted to calculated ones, so their prefactors are only typical ones. On 919 calculated states, most of them outside that fit, it misses the free energy's thermal part by 12% on average (about 13-fold in a rate at 280 °C), and by far more with bulky ligands, so it's shifted to match a like calculated state where there is one. For a bulky precursor that is bonded or reacting on an insulator's layer, that shift instead comes from fits of ours to how tightly its structure is held, made on about 4,000 calculated states. With each face left out in turn, they miss those states' thermal part by 5% on average (about threefold in a rate at 250 °C). They're less sure in the most crowded states, and at a top that is no saddle. On a conductor's layer the same fits are used, and are less sure, since they were made on insulators. They're corrected there by half of their mean miss on the clean face, for that precursor or else for others. Every site is taken to cover 0.2 nm², to match the calculated one, to ignore its neighbours and to trap each molecule that strikes it while it's empty. Desorption follows from that by detailed balance. “At once” marks a constant over kT/h, about 10¹³ s⁻¹, where this theory fails and no spread is given. A reaction's rate is how fast an unreacted site is converted for good, if that were its only reaction. A product can fall back until its by-product leaves, or until a further step uses it up, which is assumed to take a second. Only the time that a site spends unreacted is counted, so a rate can exceed that step's. A layer's group that leaves as a molecule counts as lost only once it's in the gas. An H atom that splits off an arriving molecule on a metal is assumed not to return. The rate includes the wait for a molecule, so it can't exceed the collisions, and methods that all reach that limit may still differ on the barrier. Tunnelling, other conformers and a weakly bound molecule's free gliding are left out, so the spread isn't the whole error. These are single steps on an ideal face, and not rates of growth.", "celsius": [150, 250, 350], "pressures_Pa": {"precursor": 10, "inhibitor": 100, "co-reactant": 100}}, "surfaces": {"Ru(0001)": {"is": "bare Ru(0001)", "work_function_eV": {"r²SCAN+rVV10": 5.15}}, "HfO₂": {"is": "amorphous HfO₂ with 6.7 OH per nm²", "note": "This is one patch of 1.2 nm² of one glass, whose sites differ from each other and from other patches'.", "slab's_band_edges_from_the_vacuum_eV": {"r²SCAN+rVV10": {"highest_filled": -5.69, "lowest_empty": -1.4}, "HSE06-D3(BJ)": {"highest_filled": -6.39, "lowest_empty": -1.07}}}}, "precursor_on_the_clean_surfaces": {"Ru(0001)": {"cell": "1.01 nm², 64 atoms before the gas, 3×3 k-points and 510 eV", "doubts": ["Some of these results are doubtful; see the notes after them."], "whole_molecule": {"held_by": "4 bonds between its Hf and the face's Ru, 5 bonds between its C and the face's Ru and 2 bonds between its Cl and the face's Ru", "shortest_distances_Å": {"its Hf to the face's Ru": 2.5, "its C to the face's Ru": 2.16, "its Cl to the face's Ru": 2.5}, "its_most_stretched_bond": "Hf–C, by 104%", "bader_charge_of_the_bound_molecule_e": -0.42, "binding_energy_eV": {"r²SCAN+rVV10": -3.56, "rev-vdW-DF2": -3.04, "optB88-vdW": -2.87, "spread": "0.69 eV (19%)"}, "vibrations": "calculated", "desorption": {"log10_prefactor_per_second_at_250_C": 18.8, "log10_rate_constant_per_second": {"r²SCAN+rVV10": [-23.5, -15.4, -9.9], "rev-vdW-DF2": [-17.3, -10.4, -5.7], "optB88-vdW": [-15.3, -8.7, -4.3], "spread": [8.2, 6.7, 5.6]}}}, "fastest_reaction_by_r²SCAN+rVV10_at_250_C": {"equation": "HfCpCl₃ → C₅H₄Cl₃Hf* + H*, by C–H scission", "doubts": ["Some of these results are doubtful; see the notes after them."], "sort": "scission of one of its C–H bonds", "lengths_at_its_top_Å": {"C–H, parting": 1.53}, "bader_charge_of_the_gas's_atoms_at_its_end_e": -0.8, "reaction_energy_eV": {"r²SCAN+rVV10": -3.08, "rev-vdW-DF2": -2.51, "optB88-vdW": -2.27, "spread": "0.81 eV (26%)"}, "vibrations": "calculated", "log10_prefactor_per_second_at_250_C": 13.0, "notes_on_the_results": {"doubts": ["By r²SCAN+rVV10 at 250 °C its H could return within a second, so its rate holds only if that H is carried off.", "Its reaction energy is that of a lower form of the product, to which no way was calculated."]}}, "other_reactions": [{"equation": "HfCpCl₃ → Hf(C₅H₅)Cl₂* + Cl*", "r²SCAN+rVV10": {"reaction_energy_eV": -3.2}, "notes_on_the_results": {"doubts": ["At 250 °C its product mostly falls back."]}}], "notes_on_the_results": {"doubts": ["The bound molecule has a bond far longer than in the gas (Hf–C, by 104%), so it's only loosely called whole. Its binding, and the barriers that count from it, are those of a molecule that has already opened or partly come apart."]}}, "HfO₂": {"cell": "1.19 nm², 105 atoms before the gas, 1×1 k-points and 540 eV", "whole_molecule": {"held_by": "2 bonds between its Hf and the face's O, 1 bond between its Cl and the face's Hf and 2 hydrogen bonds between its Cl and the face's H", "shortest_distances_Å": {"its Hf to the face's O": 2.17, "its Cl to the face's Hf": 2.77, "its Cl to the face's H": 2.26}, "its_most_stretched_bond": "Hf–Cl, by 9%", "bader_charge_of_the_bound_molecule_e": -0.1, "binding_energy_eV": {"r²SCAN+rVV10": -2.4, "rev-vdW-DF2": -1.95, "optB88-vdW": -2.2, "HSE06-D3(BJ)": -2.55, "ωB97M-V": -2.57, "spread": "0.62 eV (26%)"}, "vibrations": "calculated", "desorption": {"log10_prefactor_per_second_at_250_C": 19.2, "log10_rate_constant_per_second": {"r²SCAN+rVV10": [-7.9, -2.7, 0.8], "rev-vdW-DF2": [-2.5, 4.5], "optB88-vdW": [-5.5, -0.7, 2.4], "HSE06-D3(BJ)": [-9.7, -4.1, -0.4], "ωB97M-V": [-9.8, -4.3, -0.5]}}}, "fastest_reaction_by_r²SCAN+rVV10_at_250_C": {"equation": "O–H* + HfCpCl₃ → O–HfCl₃* + CpH", "sort": "exchange of its C₅H₅ with the face's O–H", "lengths_at_its_top_Å": {"O–H, parting": 1.35, "H–C, forming": 1.31, "Hf–O, forming": 1.98}, "reaction_energy_with_the_by_product_in_the_gas_eV": {"r²SCAN+rVV10": -1.42, "rev-vdW-DF2": -1.22, "optB88-vdW": -1.41, "HSE06-D3(BJ)": -1.55, "ωB97M-V": -1.45, "spread": "0.33 eV (23%)"}, "desorption_barrier_of_the_by_product_eV": {"r²SCAN+rVV10": 0.31, "rev-vdW-DF2": 0.17, "optB88-vdW": 0.3, "HSE06-D3(BJ)": 0.27, "ωB97M-V": 0.35, "spread": "0.18 eV (58%)"}, "vibrations": "calculated", "log10_prefactor_per_second_at_250_C": 13.4}, "other_reactions": [{"equation": "HfCpCl₃ → Hf(C₅H₅)Cl₂* + Cl*", "r²SCAN+rVV10": {"reaction_energy_eV": -2.12}, "notes_on_the_results": {"doubts": ["At 250 °C its product mostly falls back."]}}, {"equation": "O–H* + HfCpCl₃ → O–Hf(C₅H₅)Cl₂* + HCl", "doubts": ["Some of these results are doubtful; see the notes after them."], "r²SCAN+rVV10": {"reaction_energy_with_the_by_product_in_the_gas_eV": -1.07}, "notes_on_the_results": {"doubts": ["Its top is a constrained structure, and no saddle."]}}]}}, "inhibitor_on_the_clean_surfaces": {"Ru(0001)": {"cell": "1.01 nm², 64 atoms before the gas, 3×3 k-points and 510 eV", "whole_molecule": {"held_by": "3 bonds between its C and the face's Ru and 1 bond between its N and the face's Ru", "shortest_distances_Å": {"its C to the face's Ru": 2.15, "its N to the face's Ru": 2.21}, "its_most_stretched_bond": "C–C, by 4%", "bader_charge_of_the_bound_molecule_e": -0.29, "binding_energy_eV": {"r²SCAN+rVV10": -3.48, "rev-vdW-DF2": -3.03, "optB88-vdW": -2.75, "spread": "0.73 eV (21%)"}, "vibrations": "calculated", "desorption": {"log10_prefactor_per_second_at_250_C": 19.0, "log10_rate_constant_per_second": {"r²SCAN+rVV10": [-22.2, -14.3, -8.9], "rev-vdW-DF2": [-16.8, -10.0, -5.3], "optB88-vdW": [-13.5, -7.2, -3.0], "spread": [8.7, 7.1, 5.9]}}}, "fastest_reaction_by_r²SCAN+rVV10_at_250_C": {"equation": "aniline → NHPh* + H*, by N–H scission", "doubts": ["Some of these results are doubtful; see the notes after them."], "sort": "scission of its N–H bond", "lengths_at_its_top_Å": {"N–H, parting": 1.45}, "bader_charge_of_the_gas's_atoms_at_its_end_e": -1.01, "reaction_energy_eV": {"r²SCAN+rVV10": -3.47, "rev-vdW-DF2": -3.03, "optB88-vdW": -2.73, "spread": "0.74 eV (21%)"}, "vibrations": "calculated and estimated", "log10_prefactor_per_second_at_250_C": 13.3, "notes_on_the_results": {"doubts": ["By r²SCAN+rVV10 at 250 °C its H could return within a second, so its rate holds only if that H is carried off.", "Its reaction energy is that of a lower form of the product, to which no way was calculated."]}}, "other_reactions": [{"equation": "aniline → C₆H₆N* + H*, by C–H scission", "r²SCAN+rVV10": {"reaction_energy_eV": -3.14}}]}, "HfO₂": {"cell": "1.19 nm², 105 atoms before the gas, 1×1 k-points and 540 eV", "whole_molecule": {"held_by": "1 bond between its N and the face's Hf and 1 hydrogen bond between its H and the face's O", "shortest_distances_Å": {"its N to the face's Hf": 2.45, "its H to the face's O": 1.93}, "bader_charge_of_the_bound_molecule_e": 0.05, "binding_energy_eV": {"r²SCAN+rVV10": -1.4, "rev-vdW-DF2": -1.18, "optB88-vdW": -1.42, "HSE06-D3(BJ)": -1.54}, "vibrations": "calculated", "desorption": {"log10_prefactor_per_second_at_250_C": 18.3, "log10_rate_constant_per_second": {"r²SCAN+rVV10": [3.1, 6.0, 8.0], "rev-vdW-DF2": [5.7, 8.1, 9.7], "optB88-vdW": [2.8, 5.8, 7.8], "HSE06-D3(BJ)": [1.4, 4.7, 6.9], "ωB97M-V": [1.9, 5.1, 7.2], "spread": [4.3, 3.4, 2.8]}}}, "fastest_reaction_by_r²SCAN+rVV10_at_250_C": {"equation": "OH* + aniline → NHPh* + H₂O", "sort": "condensation of its N–H with the face's O–H group", "lengths_at_its_top_Å": {"N–H, parting": 1.44, "H–O, forming": 1.11, "Hf–N, forming": 2.28}, "reaction_energy_with_the_by_product_in_the_gas_eV": {"r²SCAN+rVV10": 0.28, "rev-vdW-DF2": 0.39, "optB88-vdW": 0.29, "HSE06-D3(BJ)": 0.1, "ωB97M-V": 0.25, "spread": "0.29 eV (104%)"}, "desorption_barrier_of_the_by_product_eV": {"r²SCAN+rVV10": 0.63, "rev-vdW-DF2": 0.58, "optB88-vdW": 0.65, "HSE06-D3(BJ)": 0.58, "ωB97M-V": 0.6, "spread": "0.07 eV (11%)"}, "vibrations": "calculated", "log10_prefactor_per_second_at_250_C": 13.2}, "other_reactions": [{"equation": "aniline → aniline*, which only swaps a proton with the face", "doubts": ["Some of these results are doubtful; see the notes after them."], "r²SCAN+rVV10": {"reaction_energy_eV": -1.37}, "notes_on_the_results": {"doubts": ["At 250 °C its product mostly falls back.", "Its saddle is very loose, or another motion's.", "Bonds other than its own changed too, and the energies include that.", "Its product is the whole molecule again, so its energy is no scission's, and its rate is only that of the swap."]}}]}}, "inhibitor_layers": {"Ru(0001)": {"form": "a layer of C₆H₆N from aniline, held by N–Ru and C–Ru bonds (aniline → C₆H₆N* + ½ H₂)", "molecules_in_the_cell": 3, "molecules_per_nm2": 1.9, "height_Å": 2.6, "bonds_to_the_face": {"N–Ru": {"for_each_molecule": 1.0, "mean_Å": 2.14}, "C–Ru": {"for_each_molecule": 4.7, "mean_Å": 2.28}}, "share_of_the_face_hidden_from_above": 0.74, "widest_opening_from_above_Å": 3.6, "widest_opening_with_one_missing_Å": 6.8, "energy_of_adding_the_first_eV": {"r²SCAN+rVV10": -2.85, "rev-vdW-DF2": -2.47, "optB88-vdW": -2.26, "spread": "0.59 eV (21%)"}, "loss_by_H₂O": {"equation": "C₆H₆N* + H₂O → aniline + OH*", "doubts": ["Some of these results are doubtful; see the notes after them."], "note": "In r²SCAN+rVV10 its top is crossed far faster than this, and the rate is set by the escape of what leaves.", "reaction_energy_with_the_by_product_adsorbed_eV": {"rev-vdW-DF2": -0.86, "optB88-vdW": -0.87}, "reaction_energy_with_the_by_product_in_the_gas_eV": {"r²SCAN+rVV10": 2.12, "rev-vdW-DF2": 1.84, "optB88-vdW": 1.59, "spread": "0.53 eV (25%)"}, "the_same_with_the_product_settled_to_a_lower_form_which_the_rates_do_not_use_eV": {"r²SCAN+rVV10": 1.93, "rev-vdW-DF2": 1.71}, "vibrations": "calculated", "notes_on_the_results": {"doubts": ["The layer is crowded, in that its weakest molecule gains 0.5 eV less than a lone one in r²SCAN+rVV10. Any one molecule's loss can relieve that, so a fast loss may only thin the layer."]}}}, "HfO₂": {"form": "a layer of C₆H₆N from aniline, held by N–Hf bonds, in place of some of the face's OH (aniline + OH* → C₆H₆N* + H₂O)", "molecules_in_the_cell": 5, "molecules_per_nm2": 4.2, "height_Å": 4.2, "bonds_to_the_face": {"N–Hf": {"for_each_molecule": 1.6, "mean_Å": 2.26}}, "share_of_the_face_hidden_from_above": 0.95, "widest_opening_from_above_Å": 1.2, "widest_opening_with_one_missing_Å": 2.3, "face's_protons_left_in_the_cell": {"O–H": 3}, "energy_of_adding_the_first_eV": {"r²SCAN+rVV10": 0.23, "rev-vdW-DF2": 0.34, "optB88-vdW": 0.24, "HSE06-D3(BJ)": 0.04, "ωB97M-V": 0.19, "spread": "0.30 eV (130%)"}, "loss_by_heat": {"equation": "C₆H₆N* + H* → aniline", "doubts": ["Some of these results are doubtful; see the notes after them."], "reaction_energy_with_the_by_product_in_the_gas_eV": {"r²SCAN+rVV10": 1.11, "rev-vdW-DF2": 0.84, "optB88-vdW": 1.06, "HSE06-D3(BJ)": 1.26, "ωB97M-V": 1.13, "spread": "0.42 eV (38%)"}, "vibrations": "calculated and estimated", "log10_rate_per_molecule_per_second": {"r²SCAN+rVV10": [4.8, 6.9], "rev-vdW-DF2": [4.3, 6.7, 8.0], "optB88-vdW": [0.9, 4.2, 6.4], "HSE06-D3(BJ)": [0.2, 3.6, 5.9], "ωB97M-V": [0.3, 3.7, 6.0]}, "notes_on_the_results": {"doubts": ["A stretch of its way has no located saddle, and a higher one may lie there.", "Its top has no imaginary vibration among the atoms that were moved, so it's very flat, or needs more of the face to move.", "The layer is crowded, in that its weakest molecule gains 0.5 eV less than a lone one in r²SCAN+rVV10. Any one molecule's loss can relieve that, so a fast loss may only thin the layer."]}}, "loss_by_H₂O": {"equation": "C₆H₆N* + H₂O → aniline + OH*", "doubts": ["Some of these results are doubtful; see the notes after them."], "reaction_energy_with_the_by_product_in_the_gas_eV": {"r²SCAN+rVV10": -0.2, "rev-vdW-DF2": -0.23, "optB88-vdW": -0.03, "HSE06-D3(BJ)": 0.04, "ωB97M-V": -0.04, "spread": "0.27 eV (135%)"}, "vibrations": "calculated", "notes_on_the_results": {"doubts": ["A stretch of its way has no located saddle, and a higher one may lie there.", "One of its bonds parts where no saddle was located, so its saddle is that of another stage.", "The layer is crowded, in that its weakest molecule gains 0.5 eV less than a lone one in r²SCAN+rVV10. Any one molecule's loss can relieve that, so a fast loss may only thin the layer."]}}, "notes_on_the_results": {"doubts": ["At 200 °C, with the inhibitor at 100 Pa and what it gives off at 0.1 Pa, this layer's free energy is about 1.2 eV a cell above that of the clean face, by r²SCAN+rVV10 and a lone molecule's thermal terms. So it would fill only with more of the inhibitor, or less of that gas."]}}}, "precursor_on_a_full_layer": {"Ru(0001)": {"cell": "1.57 nm², with 139 atoms in the slab and its layer, 2×2 k-points and a cutoff of 510 eV", "whole_molecule": {"held_by": "bonding of its Hf to an inhibitor's N, bonding of its Cl to the face's Ru, bonding of its Hf to the face's Ru and hydrogen bonding of its Cl to an inhibitor's H", "shortest_distances_Å": {"its Cl to the face's Ru": 2.45, "its Hf to an inhibitor's N": 2.15}, "height_of_its_Hf_above_the_undisturbed_layer's_highest_heavy_atom_Å": 0.7, "bader_charge_of_the_bound_molecule_e": -0.15, "binding_energy_eV": {"r²SCAN+rVV10": -2.57, "rev-vdW-DF2": -2.15, "optB88-vdW": -2.17, "spread": "0.42 eV (16%)"}, "vibrations": "estimated", "desorption": {"log10_prefactor_per_second_at_250_C": 19.1, "log10_rate_constant_per_second": {"r²SCAN+rVV10": [-10.5, -4.8, -1.0], "rev-vdW-DF2": [-5.6, -0.8, 2.3], "optB88-vdW": [-5.8, -1.0, 2.2], "spread": [4.9, 4.0, 3.3]}}}, "fastest_reaction_by_r²SCAN+rVV10_at_250_C": {"equation": "HfCpCl₃ → C₅H₄Cl₃Hf* + H*, by C–H scission", "doubts": ["Some of these results are doubtful; see the notes after them."], "sort": "scission of one of its C–H bonds", "lengths_at_its_top_Å": {"C–H, parting": 1.37}, "reaction_energy_eV": {"r²SCAN+rVV10": -1.95, "rev-vdW-DF2": -1.51, "optB88-vdW": -1.38, "spread": "0.57 eV (29%)"}, "vibrations": "estimated", "log10_prefactor_per_second_at_250_C": 12.3, "notes_on_the_results": {"doubts": ["By r²SCAN+rVV10 at 250 °C its H could return within a second, so its rate holds only if that H is carried off."]}}, "other_reactions": [{"equation": "HfCpCl₃ → Hf(C₅H₅)Cl₂* + Cl*", "doubts": ["Some of these results are doubtful; see the notes after them."], "r²SCAN+rVV10": {"reaction_energy_eV": -1.21}, "notes_on_the_results": {"doubts": ["At 250 °C its product mostly falls back.", "Its saddle wasn't followed down to the reactants and the products.", "The search moved inhibitors by up to 3.2 Å across the face, and the energies include that. No barrier to those moves was calculated, so the layer may block more than this shows."]}}, {"doubts": ["Its way in between the inhibitors wasn't followed all the way from the gas, and may have a higher point.", "Some of these results are doubtful; see the notes after them."], "notes_on_the_results": {"doubts": ["Its top is a constrained structure, and no saddle.", "Its top is a structure with its bonds held at the far end of the learned potential's path, which was still rising there.", "The path was still rising at its top, so the true one may be higher, unless that rise was only the springs' strain.", "In the learned potential its products didn't keep the equation's bonds while they lay together on the surface, so only their energy apart is given.", "Other bonds changed too, or an inhibitor was pushed up, and the energies include that."]}}]}, "HfO₂": {"note": "These take the layer as given, though r²SCAN+rVV10 doesn't show it to stay at 150 or 250 or 350 °C.", "cell": "1.19 nm², with 160 atoms in the slab and its layer, 1×1 k-points and a cutoff of 540 eV", "not_searched": ["The clean face's reaction HfCpCl₃ → Hf(C₅H₅)Cl₂* + Cl* wasn't searched here."], "whole_molecule": {"held_by": "no bond or hydrogen bond, going by distances", "shortest_distances_Å": {"its Cl to an inhibitor's H": 2.86}, "bader_charge_of_the_bound_molecule_e": 0.0, "binding_energy_eV": {"r²SCAN+rVV10": -0.59, "rev-vdW-DF2": -0.54, "optB88-vdW": -0.75, "HSE06-D3(BJ)": -0.71, "ωB97M-V": -0.69, "spread": "0.21 eV (36%)"}, "vibrations": "estimated", "desorption": {"log10_rate_constant_per_second": {"r²SCAN+rVV10": [12.0, "at once", "at once"], "rev-vdW-DF2": [12.7, "at once", "at once"], "optB88-vdW": [10.1, 11.6, 12.6], "HSE06-D3(BJ)": [10.6, 12.0, 12.9], "ωB97M-V": [10.9, 12.2, 13.1], "spread": [2.6, null, null]}}}, "fastest_reaction_by_r²SCAN+rVV10_at_250_C": {"equation": "[C₆H₆N]* + HfCpCl₃ → Cl* + [C₆H₆N]Hf(C₅H₅)Cl₂, where the inhibitor's group is in square brackets", "doubts": ["Some of these results are doubtful; see the notes after them."], "sort": "an attack at the N that anchors the inhibitor, with a ligand going to the face's Hf", "lengths_at_its_top_Å": {"Hf–Cl, parting": 2.76, "Hf–N, forming": 2.26, "Cl–Hf, forming": 2.62}, "reaction_energy_with_the_by_product_in_the_gas_eV": {"r²SCAN+rVV10": 0.08, "rev-vdW-DF2": 0.08, "optB88-vdW": 0.18, "HSE06-D3(BJ)": 0.09, "ωB97M-V": 0.11, "spread": "0.10 eV"}, "desorption_barrier_of_the_by_product_eV": {"r²SCAN+rVV10": 0.85, "rev-vdW-DF2": 0.73, "optB88-vdW": 1.06, "HSE06-D3(BJ)": 0.98, "ωB97M-V": 0.99, "spread": "0.33 eV (39%)"}, "vibrations": "calculated and estimated", "log10_prefactor_per_second_at_250_C": 11.1, "notes_on_the_results": {"doubts": ["Other bonds changed too, or an inhibitor was pushed up, and the energies include that."]}}}}, "precursor_on_a_layer_with_one_molecule_missing": {"Ru(0001)": {"cell": "1.57 nm², with 126 atoms in the slab and its layer, 2×2 k-points and a cutoff of 510 eV", "not_searched": ["No further reaction was searched, since in the learned potential the precursor reacts freely with the face itself."], "whole_molecule": {"held_by": "bonding of its Hf to the face's Ru and bonding of its Cl to the face's Ru", "shortest_distances_Å": {"its Cl to the face's Ru": 2.47, "its Hf to the face's Ru": 2.67}, "height_of_its_Hf_above_the_undisturbed_layer's_highest_heavy_atom_Å": 0.2, "bader_charge_of_the_bound_molecule_e": -0.35, "binding_energy_eV": {"r²SCAN+rVV10": -2.68, "rev-vdW-DF2": -2.19, "optB88-vdW": -2.17, "spread": "0.51 eV (19%)"}, "vibrations": "estimated", "desorption": {"log10_prefactor_per_second_at_250_C": 18.7, "log10_rate_constant_per_second": {"r²SCAN+rVV10": [-12.2, -6.3, -2.3], "rev-vdW-DF2": [-6.5, -1.6, 1.6], "optB88-vdW": [-6.2, 1.8]}}}, "fastest_reaction_by_r²SCAN+rVV10_at_250_C": {"equation": "HfCpCl₃ → Hf(C₅H₅)Cl₂* + Cl*", "doubts": ["Some of these results are doubtful; see the notes after them."], "sort": "scission of its Hf–Cl bond", "lengths_at_its_top_Å": {"Hf–Cl, parting": 2.83}, "reaction_energy_eV": {"r²SCAN+rVV10": -3.06, "rev-vdW-DF2": -2.54, "optB88-vdW": -2.56, "spread": "0.52 eV (17%)"}, "vibrations": "estimated", "notes_on_the_results": {"doubts": ["Its saddle wasn't followed down to the reactants and the products."]}}}, "HfO₂": {"note": "These take the layer as given, though r²SCAN+rVV10 doesn't show it to stay at 150 or 250 or 350 °C.", "cell": "1.19 nm², with 149 atoms in the slab and its layer, 1×1 k-points and a cutoff of 540 eV", "not_searched": ["The clean face's reaction HfCpCl₃ → Hf(C₅H₅)Cl₂* + Cl* wasn't searched here."], "whole_molecule": {"held_by": "hydrogen bonding of its Cl to the face's H", "shortest_distances_Å": {"its Cl to the face's H": 2.5}, "height_of_its_Hf_above_the_undisturbed_layer's_highest_heavy_atom_Å": 0.1, "bader_charge_of_the_bound_molecule_e": 0.01, "binding_energy_eV": {"r²SCAN+rVV10": -0.79, "rev-vdW-DF2": -0.64, "optB88-vdW": -0.95, "HSE06-D3(BJ)": -0.93, "ωB97M-V": -0.95, "spread": "0.31 eV (39%)"}, "vibrations": "estimated", "desorption": {"log10_prefactor_per_second_at_250_C": 17.8, "log10_rate_constant_per_second": {"r²SCAN+rVV10": [9.7, 11.3, 12.3], "rev-vdW-DF2": [11.5, 12.7, "at once"], "optB88-vdW": [7.7, 9.7, 10.9], "HSE06-D3(BJ)": [8.0, 9.9, 11.2], "ωB97M-V": [7.8, 9.7, 11.0], "spread": [3.8, 3.0, null]}}}, "other_reactions": [{"equation": "O–H* + HfCpCl₃ → O–HfCl₃* + CpH", "doubts": ["Some of these results are doubtful; see the notes after them."], "r²SCAN+rVV10": {"reaction_energy_with_the_by_product_in_the_gas_eV": -0.61}, "notes_on_the_results": {"doubts": ["Its product is a lower form that another search met, perhaps at another place, and no path to that form was searched.", "Other bonds changed too, or an inhibitor was pushed up, and the energies include that."]}}]}}, "comparison": {"about": "These are calculated steps on ideal slabs, and no forecast of whether or where a film grows, even where the methods agree. A rule that we built on such steps called 22 of 50 published cases of selective deposition rightly (44%), where always saying “no selectivity” gets 25. What follows comes from the same states as the rates above. The precursor's uptake is how often an empty site gains it for at least a second. Where the bound molecule stays that long, every collision is assumed to count, less any that a calculated saddle before that state turns back. Otherwise it's the collisions times the chance of its likeliest reaction that leaves its central atom there. It has a range where a product can fall back or carry that atom off, or where the whole molecule, if it ignored its neighbours, would fill most sites but leaves within a second, as the further step that uses that state up takes a second or no time. Where r²SCAN+rVV10 has a by-product leave within that second, its calculated exit is the further step, and gives no range. By our own criterion the inhibitor stays where a lone molecule takes the layer's form within 100 s at 100 Pa, and then can't return to the gas within a second. A form that loses an H to a metal, or an acidic one to a bare metallic nitride's N or a metal's adsorbed O (whose hop to the metal is assumed), stays instead unless it's over 0.2 eV uphill in free energy, with that H adsorbed or gone as H₂ at 0.1 Pa, and always where we lack the H's energy. The layer is then taken to be complete, unless heat removes one of its molecules, or takes one over the top of a scission on a metal (other than a β hydrogen's), within a second, which may only thin it, and the precursor then has no rate. Nor has it where a form that wouldn't last crosses such a top, or loses one of two fragments other than H, sooner than it returns to the gas. Otherwise, where no form stays the surface is taken to be clean, though a few molecules may still break there, and where only another form does, whose layer wasn't calculated, the precursor has no rate. A layer is full by our own cut-off on what a further molecule gains, and a missing molecule's site is as it was before the inhibitor came. Further bonds, cross-links and reactions of a molecule's leftover ligands are left out, and only a few sorts of loss were searched. A form that has given off a by-product is assumed not to return, though on a hydroxylated oxide it might, by taking a neighbouring OH's proton.", "the_inhibitor's_fate": {"Ru(0001)": {"note": "These leave out its decomposition, which has no calculated rate.", "r²SCAN+rVV10": ["stays unless it decomposes", "stays unless it decomposes", "stays unless it decomposes"], "rev-vdW-DF2": ["stays unless it decomposes", "stays unless it decomposes", "stays unless it decomposes"], "optB88-vdW": ["stays unless it decomposes", "stays unless it decomposes", "stays unless it decomposes"]}, "HfO₂": {"r²SCAN+rVV10": ["thins or decomposes", "thins or decomposes", "thins or decomposes"], "rev-vdW-DF2": ["thins or decomposes", "thins or decomposes", "thins or decomposes"], "optB88-vdW": ["thins or decomposes", "thins or decomposes", "thins or decomposes"], "HSE06-D3(BJ)": ["thins or decomposes", "thins or decomposes", "thins or decomposes"], "ωB97M-V": ["reacts too slowly to stay", "thins or decomposes", "thins or decomposes"]}}, "log10_of_the_precursor's_uptake_on_Ru(0001)_over_that_on_HfO₂": {"without the inhibitor": {"r²SCAN+rVV10": [0.0, 0.0, 0.0], "rev-vdW-DF2": [0.0, 0.0, 0.0], "optB88-vdW": [0.0, 0.0, 0.0], "spread": [0.0, 0.0, 0.0]}}, "at_250_C": {"the inhibitor": "By r²SCAN+rVV10, on Ru(0001) the inhibitor stays unless it decomposes, and on HfO₂ it thins or decomposes. On Ru(0001) one more molecule would still lower the free energy, by about 0.2 eV, so a real layer may be denser, and may block better. On Ru(0001) no rate is given for the layer's loss by heat. On HfO₂ heat removes a better-held molecule of the layer in very roughly 10^-5 s (C₆H₆N* + H* → aniline, +1.1 eV). What that leaves can differ from the calculated gap. On HfO₂ H₂O removes a better-held molecule of the layer in very roughly 10^-4 s (C₆H₆N* + H₂O → aniline + OH*, -0.2 eV). What that leaves can differ from the calculated gap.", "without the inhibitor": "By r²SCAN+rVV10, on Ru(0001) the precursor binds by 3.6 eV and stays, and is assumed to be taken up at every collision, which is an upper limit, as any barrier on its way in is left out. On Ru(0001) its bound state already has a bond far longer than in the gas, and so is partly reacted. On HfO₂ the precursor binds by 2.4 eV and stays, and is assumed to be taken up at every collision, which is an upper limit, as any barrier on its way in is left out. Its calculated uptake is within tenfold on the two by all 3 methods. It's over 1 s⁻¹ on both by all 3 methods."}}, "run_times": {"about": "Measured hours of all the calculations that this pair draws on, most of which other records share. A card is a GPU.", "programs": ["dft", "dft", "PET-MAD-S 1.6.0", "simple-dftd3 1.7"], "r²SCAN+rVV10": {"core_hours": 1635.92}, "rev-vdW-DF2": {"core_hours": 192.48}, "optB88-vdW": {"core_hours": 188.65}, "HSE06-D3(BJ)": {"core_hours": 191.24, "card_hours": 0.19}, "ωB97M-V": {"core_hours": 458.5, "card_hours": 0.4}, "searches, and other runs": {"core_hours": 682.63, "card_hours": 0.38}}}